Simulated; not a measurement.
{"formula": "Sr6Y2Ga4O15", "space_group": "C2", "property": "point defect", "of": {"defect": "Mg on Ga's site", "site": ["Ga", "4c", 0.1898, 0.0695, 0.7585]}, "method": {"name": "r²SCAN supercell at one k-point, searched from several starting structures in PBEsol, relaxed in VASP, given its energies by single points in our DFT code, corrected for its size, and set against HSE06's band edges", "program": "VASP 6.6.1 for the supercells' structures, with our DFT code for their energies, our DFT code for the band edges and the permittivity, and pydefect 0.10.1 for the correction", "known_error": "Twenty-four acceptors' levels were 0.26 eV from measured ones on average, and mostly too deep; formation energies were 0.5 eV off for Schottky and Frenkel pairs, nearly all in halides, and a like calculation of neutral oxygen vacancies was 0.8 eV off. All those tests but the oxygen vacancies' had VASP's energies for the supercells, and not our DFT code's. The cells weren't relaxed again in our DFT code, which would usually change the energies only slightly. A capture's relaxation and emission peak are more sensitive to that."}, "notes": ["The remaining notes are on the crystal's structure and ground state.", "The gap in r²SCAN is typically 20 to 30% too narrow, by our tests."], "caution": "Some of these results are doubtful; see the notes after them.", "values": {"host_band_gap_eV": 5.23, "stable_charges": [2, 1, 0, -1], "transition_levels": [{"charges": "+2/+1", "above_valence_band_eV": 0.82, "below_conduction_band_eV": 4.41}, {"charges": "+1/0", "above_valence_band_eV": 0.87, "below_conduction_band_eV": 4.36}, {"charges": "0/-1", "above_valence_band_eV": 1.02, "below_conduction_band_eV": 4.21}], "formation_energy_with_fermi_level_at_valence_band_top_eV": {"+2": null, "+1": null, "0": 2.01, "-1": 3.03}, "formation_energy_with_fermi_level_in_mid_gap_eV": 0.41, "growth_for_these_energies": {"favours_the_defect": "most", "chemical_potentials_from_elements_at_0_K_eV": {"Mg": -4.85, "Ga": -4.13}, "in_equilibrium_with": ["O₂ gas at 1000 K and 1 bar", "solid SrY₂O₄ from the Materials Project", "solid MgO from the Materials Project", "solid SrO from the Materials Project"]}, "unpaired_electrons": {"+2": null, "+1": null, "0": 1, "-1": 0}, "capture_of_a_carrier": {"charge_before": 0, "captures": "electron", "zero_phonon_line_eV": 4.21, "relaxation_energy_eV": 1.35, "mean_phonon_energy_meV": 53, "huang_rhys_factor": null, "classical_barrier_to_nonradiative_capture_eV": 1.5, "emission_peak_if_radiative_eV": 2.86, "emission_width_at_300_K_eV": 0.72}}, "structure": {"cell": {"a": 17.705, "b": 5.808, "c": 7.825, "beta": 90.61}, "sites": [["Sr", "2a", 0, 0, 0], ["Sr", "2b", 0, 0.9406, 0.5], ["Sr", "4c", 0.1581, 0.5839, 0.97], ["Sr", "4c", 0.1764, 0.562, 0.503], ["Y", "4c", 0.1569, 0.0553, 0.2458], ["Ga", "4c", 0.0124, 0.51, 0.2348], ["Ga", "4c", 0.1898, 0.0695, 0.7585], ["O", "2a", 0, 0.5402, 0], ["O", "4c", 0.0404, 0.2116, 0.2696], ["O", "4c", 0.0738, 0.6372, 0.6862], ["O", "4c", 0.0919, 0.718, 0.2659], ["O", "4c", 0.1356, 0.0378, 0.9558], ["O", "4c", 0.1631, 0.0563, 0.5302], ["O", "4c", 0.2331, 0.3515, 0.2222], ["O", "4c", 0.2378, 0.3517, 0.7705]], "relaxed_in": "r²SCAN", "starting_structure": "a guess, made by putting other elements into another crystal's structure, and relaxing or resizing it with learned potentials"}, "ground_state": {"method": "r²SCAN", "program": "our DFT code", "energy_above_hull_meV_per_atom": 0, "magnetic_order": "none"}, "notes_on_the_results": {"notes": ["Charges from +3 to −1 were calculated, in a supercell of 81 atoms whose images lie 9.7 Å apart. There, at one mean-value k-point, away from Γ, VASP relaxed 20 defect structures with PBEsol, and then, with r²SCAN, the best at each charge that the defect held. A relaxation stops, often at its first step in the second functional, once it is predicted to gain under 4 meV more in the first or 8 meV in the second, and that gain is counted. One that runs out of steps may have up to 50 meV left. The size correction (after Kumagai and Oba) uses a static permittivity of 14 to 26 by axis. Of two sites it is on the one that is lowest at a charge of −1, by 0.19 eV in PBEsol. Its other charges were started only there, and on another site its levels may differ.", "Aligned by the mean electrostatic potential, HSE06's valence-band top lies 0.77 eV below r²SCAN's, and its conduction-band bottom 0.23 eV above r²SCAN's, whose gap is 4.23 eV with the supercell's settings. Unless it is said below, a deep level stays put while those edges move, so its depth changes by that edge's shift.", "The formation energies and levels are from single points in our DFT code with r²SCAN, at the same k-point, on the structures that VASP relaxed: the perfect cell's and the defect's at charges of +3, +2, +1, 0 and −1. The elements' energies are our DFT code's too, as the chemical potentials are. The structures, the spins, the orbitals that decide which states count and the relaxation that follows a capture are VASP's. So are r²SCAN's own gap and band edges above, and the energy by which the perfect crystal traps a carrier, which therefore compares only roughly with the energies here.", "At a charge of −1, it has 4 O at 1.92 to 1.97 Å, where Ga had 4 O at 1.84 to 1.87 Å. At a charge of 0, with one unpaired electron and 84% of the atoms' spin on two O, it has 4 O at 1.88 to 1.97 Å, where Ga had 4 O at 1.84 to 1.87 Å. At a charge of +1, it has 5 O at 1.89 to 2.27 Å, where Ga had 4 O at 1.84 to 1.87 Å, and lies 0.6 Å off the site, and one O atom has moved 1.1 Å off its site, and two O have formed a bond of 1.52 Å. At a charge of +2, with one unpaired electron and 79% of the atoms' spin on two O, it has 5 O at 1.88 to 2.07 Å, where Ga had 4 O at 1.84 to 1.87 Å, and lies 0.8 Å off the site, and one O atom has moved 1.4 Å off its site, and two O have formed a bond of 1.46 Å.", "At a charge of 0 the defect can capture an electron from the conduction-band bottom, which frees 4.21 eV. The atoms then move, by 6.2 amu^½ Å in mass-weighted distance, and give 1.35 eV to phonons, so the emission peaks at 2.86 eV. Of that relaxation, 0.41 eV is the correction for the cell's size, mostly for the ions' polarisation beyond it. The motion and its forces are only those within the cell. By the forces that set off that motion, the phonons' mean energy is 53 meV, and so the Huang–Rhys factor is 26. That makes the band 0.63 eV wide at half its height in the cold, and 0.72 eV at 300 K. The two states' parabolas cross 1.5 eV up, which is the classical barrier to capture without light. Any error in HSE06's gap passes into these energies. Stiff modes rule the phonons' mean energy, and far softer ones the atoms' motion, so that Huang–Rhys factor can't be trusted. The electron is taken from its band's edge, though by this method it first traps itself in this crystal, by 0.46 eV, which would lower the zero-phonon line by as much. In our tests in GaN, this method's emission peaks were 0.15 to 0.9 eV too low.", "O₂ is taken as no richer than at 1000 K and 1 bar, and all else is at 0 K. With the Fermi level less than 2.20 eV below the conduction-band bottom its energy is below zero, so it would form until it had pushed the Fermi level back.", "By this method, the last hole at a charge of +2 and +1 is bound hardly more deeply, if at all, than one that traps itself in the perfect crystal, which gains 1.14 eV with its self-interaction avoided. So it may belong or pass to the host, and those charges may not be stable. The charges +1 and 0 are stable by 0.08 eV at most, which is within this method's error, so they may not all be stable. This Mg has no valence electron left to give once the defect's charge is −1, so at +1 the further holes are on the host's atoms. Only the nearest neighbours are listed, so longer bonds may be left out. HSE06 often makes so wide a gap too narrow, by a few tenths of an eV or, in the widest, by over 2 eV, so levels may lie further from one edge or both than is given, and one just inside the true gap may be missed. The edges' error also passes into the formation energies of charged states, and of those with a shallow or localised carrier.", "With two or more holes, this defect may have a lower structure than the search found, since two O atoms can then bond, and not every pair was tried. So the values that this is likeliest to change aren't given, and the others are for the structures that were found."]}, "run_times": {"this_property": ["Our DFT code, r²SCAN single point (27 atoms, 24 k-points): 29 s on 4 vCPUs (AMD EPYC).", "Our DFT code, HSE06 single point with band energies (27 atoms, 15 k-points, bands at 2 k-points): 1.8 min on 16 vCPUs (AMD EPYC).", "Our DFT code, r²SCAN single point with band energies (27 atoms, 50 k-points, bands at 4 k-points): 13 s on 16 vCPUs (AMD EPYC).", "Our DFT code, r²SCAN DFPT Γ-point phonons, permittivity and Born charges with their ground state (27 atoms, 24 k-points, further k-points of its own for the field's response): 2.1 min on 16 vCPUs (AMD EPYC).", "pydefect, finite-size charge corrections, 23 runs: 2 to 6 s each on 4 vCPUs, summing to 60 s.", "Our DFT code, r²SCAN single point, 6 runs (81 atoms, 1 k-point): from 24 s to 1.9 min (spin-polarised) on 4 vCPUs (Intel Xeon), summing to 6.9 min.", "Its runs, timed or not, include those on the perfect crystal, and any on an element, but not those behind its hull of competing phases."]}}